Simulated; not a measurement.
{"material": "amorphous B₆₈C₃₂ at 1.972 g/cm³", "family": "covalent amorphous films", "design": {"base": "B", "second": "C", "second_percent": 32, "third": null, "third_percent": 0, "fourth": null, "fourth_percent": 0, "packing": 72}, "nominal_atomic_percent": {"B": 68.0, "C": 32.0}, "method": "One cell of this glass, which learned potentials quenched from the melt and DFT then relaxed. One cell's values scatter about the glass's. Springs hindered gas molecules from forming while it was hot, and where there is Si they also hinder any O from bonding to C or H. The density is an input. So fast a quench leaves far more dangling bonds than a real film has, and the composition may really crystallise or unmix. VASP then calculated the cells in r²SCAN+rVV10 at one k-point, without spin. A cell counts as relaxed if no force is over 0.15 eV/Å. A learned potential proposes how the ions follow a strain or a field, and directions in which it slides are pinned. That can leave one cell's modulus a fifth too high. The moduli are Voigt's averages, an upper bound. Neighbours are counted within 0.4 Å of the sum of their covalent radii but not across four-membered rings, and their means are over the atoms other than hydrogen. The mean bond length averages each kind of bond's median, and leaves out bonds to hydrogen. The formation energy is from the elements' crystals and molecules, whose runs had their own cutoff and k-meshes, with no correction. The electrons' responses are plain r²SCAN's. The spectrum is of independent electrons on a finer mesh, with the empty bands raised by HSE06's shift. The index is at 633 nm, from ε∞ in a finite field, with that spectrum's dispersion. A defect's absorption can pull a cell's index below √ε∞.", "check_against_measurements": {"summary": "Against measurements on deposited films, at their measured densities, this method's mean error, and its root-mean-square error in a change, were: Young's modulus 15% high and 31% (9 cases, and 4 with no value); index 31% high and 76% (10 cases, and 7 with no value); dielectric constant κ 4% low and 23% (13 cases, and 1 with no value). Over amorphous materials of all sorts, they were 1% high and 2% for 50 bond lengths, and 1% high and 13% for 53 coordination numbers. The index did no better than predicting no change. No formation energy or thermal conductivity was compared.", "properties": {"Young's modulus": {"bar": "missed, with an error in a change of 31%, against a bar of 22% and 143% for predicting no change", "least_change_taken_as_resolved": "37%"}, "dielectric constant κ": {"bar": "missed, with an error in a change of 23%, against a bar of 15% and 40% for predicting no change", "least_change_taken_as_resolved": "27%"}, "mean bond length": {"bar": "missed, with an error in a change of 2.7% among films, against a bar of 2% and 22% for predicting no change", "least_change_taken_as_resolved": "4%"}, "mean coordination number": {"bar": "missed, with an error in a change of 13% (15% among films), against a bar of 10% and 69% for predicting no change", "least_change_taken_as_resolved": "17%"}}, "failed": {"refractive index": "an error in a change of 76%, against a bar of 3.5% and 18% for predicting no change"}}, "atoms_in_the_cell": {"B": 68, "C": 32}, "density_g_per_cm3": 1.972, "youngs_modulus_gpa": 212.225, "mean_coordination": 4.2, "mean_bond_length_angstrom": 1.677, "formation_energy_ev_per_atom": 0.368, "pressure_gpa": -2.984, "bulk_modulus_gpa": 137.453, "shear_modulus_gpa": 85.391, "hse06_gap_between_levels_at_gamma_ev": 0.434, "failures": ["It gave no response to a field. Its gap in r²SCAN is under 0.25 eV, which is too narrow for a finite field."], "structure_from_the_learned_potential": {"cubic_cell_side_angstrom": 9.805, "positions_angstrom": {"B": [[1.563, 6.68, 4.907], [8.435, 0.421, 8.527], [9.404, 0.316, 1.55], [6.297, 6.528, 8.802], [8.675, 4.321, 2.122], [3.187, 5.392, 8.979], [9.533, 9.522, 5.994], [8.946, 1.828, 0.709], [0.409, 6.874, 7.627], [0.664, 8.024, 8.939], [1.064, 0.414, 6.931], [6.76, 2.473, 9.041], [3.538, 0.515, 6.363], [0.472, 6.287, 9.275], [0.874, 0.825, 0.457], [7.399, 6.271, 4.388], [6.798, 4.914, 8.149], [2.201, 3.0, 6.72], [2.077, 1.193, 4.708], [3.613, 7.784, 5.172], [3.04, 5.363, 7.345], [5.287, 0.152, 0.567], [1.898, 5.723, 0.284], [8.027, 9.618, 6.963], [1.837, 1.003, 3.169], [8.793, 4.683, 3.674], [6.914, 8.784, 5.186], [0.191, 0.425, 3.224], [8.332, 4.368, 0.296], [1.332, 8.523, 7.428], [5.648, 4.809, 9.542], [1.506, 9.223, 4.148], [4.931, 6.463, 3.588], [9.4, 9.141, 9.621], [9.304, 1.083, 7.076], [3.668, 9.692, 9.23], [8.352, 7.911, 6.392], [8.79, 5.204, 6.423], [6.369, 9.697, 6.301], [2.132, 2.601, 0.681], [4.498, 0.756, 8.143], [3.266, 6.869, 0.048], [2.471, 1.019, 1.482], [5.449, 2.177, 7.915], [0.431, 0.547, 8.621], [3.798, 6.886, 8.128], [4.305, 1.719, 9.501], [5.192, 8.577, 6.982], [9.766, 7.204, 2.436], [7.065, 4.07, 5.843], [1.288, 9.565, 1.935], [0.28, 6.3, 3.898], [5.306, 6.142, 6.426], [8.191, 7.694, 1.781], [5.861, 6.601, 0.688], [8.485, 5.953, 1.395], [6.698, 1.508, 6.575], [7.063, 0.14, 0.487], [1.64, 7.42, 0.394], [4.859, 3.599, 6.953], [1.468, 5.299, 8.065], [2.548, 7.482, 2.829], [1.934, 6.548, 6.623], [9.125, 7.86, 4.014], [5.097, 1.103, 6.63], [0.218, 5.442, 2.47], [2.673, 8.317, 8.885], [3.319, 5.392, 5.659]], "C": [[2.789, 7.918, 7.203], [8.698, 6.597, 7.218], [4.377, 6.847, 1.144], [8.801, 5.824, 9.599], [4.134, 4.251, 9.477], [9.761, 9.271, 4.43], [1.027, 3.905, 7.385], [3.919, 0.553, 0.877], [6.446, 6.38, 3.173], [7.775, 7.666, 4.902], [0.96, 3.564, 1.02], [7.588, 2.643, 6.159], [3.417, 4.001, 6.433], [2.368, 7.925, 4.304], [8.071, 4.997, 5.002], [6.924, 6.65, 1.868], [8.894, 2.56, 6.597], [7.706, 1.389, 9.586], [1.366, 7.919, 1.87], [3.543, 3.029, 9.798], [9.325, 3.286, 1.023], [8.267, 9.038, 1.02], [5.977, 4.725, 6.748], [4.428, 6.41, 5.114], [3.752, 8.761, 6.375], [5.327, 7.181, 7.684], [9.562, 3.835, 6.874], [7.878, 6.218, 8.485], [2.188, 1.397, 6.226], [1.281, 4.858, 1.419], [3.959, 6.88, 2.457], [6.942, 3.936, 9.442]]}}, "structure_relaxed_by_dft": {"cubic_cell_side_angstrom": 9.805, "positions_angstrom": {"B": [[1.424, 6.779, 5.006], [8.46, 0.5, 8.536], [9.4, 0.336, 1.553], [6.327, 6.454, 8.745], [8.68, 4.28, 2.105], [3.183, 5.418, 8.893], [9.522, 9.638, 5.938], [8.86, 1.823, 0.761], [0.353, 6.928, 7.656], [0.631, 8.042, 8.957], [1.106, 0.354, 6.95], [6.765, 2.463, 9.051], [3.578, 0.518, 6.315], [0.473, 6.311, 9.285], [0.968, 0.882, 0.478], [7.401, 6.245, 4.358], [6.641, 4.826, 8.186], [2.202, 3.019, 6.741], [2.054, 1.217, 4.744], [3.591, 7.742, 5.176], [2.939, 5.522, 7.24], [5.267, 0.148, 0.653], [1.902, 5.735, 0.244], [8.103, 9.601, 6.979], [1.786, 0.932, 3.208], [8.662, 4.472, 3.651], [6.982, 8.786, 5.143], [0.132, 0.442, 3.193], [8.315, 4.372, 0.235], [1.383, 8.487, 7.424], [5.618, 4.852, 9.602], [1.461, 9.201, 4.247], [4.957, 6.474, 3.557], [9.209, 9.037, 9.479], [9.351, 1.12, 7.113], [3.74, 9.696, 9.298], [8.24, 7.879, 6.439], [8.798, 5.193, 6.42], [6.412, 9.684, 6.273], [2.117, 2.626, 0.662], [4.64, 0.765, 8.27], [3.271, 6.863, 0.048], [2.479, 1.024, 1.549], [5.511, 2.199, 7.834], [0.412, 0.594, 8.643], [3.836, 6.905, 8.134], [4.138, 1.659, 9.556], [5.236, 8.583, 6.983], [9.767, 7.225, 2.405], [7.091, 4.053, 5.816], [1.247, 9.601, 1.89], [0.398, 6.348, 3.831], [5.387, 6.14, 6.434], [8.232, 7.68, 1.773], [5.818, 6.42, 0.766], [8.509, 5.946, 1.425], [6.672, 1.555, 6.592], [6.995, 0.115, 0.534], [1.647, 7.459, 0.387], [4.877, 3.631, 7.09], [1.437, 5.353, 8.02], [2.562, 7.551, 2.813], [1.746, 6.658, 6.638], [9.128, 7.858, 3.985], [5.132, 0.964, 6.71], [0.261, 5.394, 2.486], [2.714, 8.333, 8.919], [3.672, 5.179, 5.575]], "C": [[2.854, 7.932, 7.263], [8.606, 6.597, 7.267], [4.367, 6.796, 1.158], [8.803, 5.859, 9.624], [4.121, 4.275, 9.379], [9.719, 9.265, 4.427], [1.046, 3.929, 7.375], [3.909, 0.6, 0.969], [6.472, 6.356, 3.147], [7.802, 7.617, 4.883], [0.941, 3.572, 0.945], [7.617, 2.63, 6.129], [3.444, 4.003, 6.448], [2.345, 7.928, 4.315], [8.101, 4.973, 4.976], [6.947, 6.613, 1.838], [8.931, 2.557, 6.555], [7.642, 1.371, 9.645], [1.38, 7.962, 1.867], [3.521, 3.041, 9.784], [9.323, 3.289, 0.95], [8.239, 8.996, 0.946], [6.03, 4.718, 6.718], [4.46, 6.386, 5.093], [3.794, 8.733, 6.364], [5.377, 7.17, 7.674], [9.582, 3.845, 6.838], [7.88, 6.342, 8.6], [2.245, 1.42, 6.247], [1.288, 4.869, 1.373], [3.957, 6.934, 2.479], [6.923, 3.919, 9.456]]}}, "run_times": ["melt and quenches on learned NEPs in LAMMPS, and an anneal on PET-MAD-S 1.6, 6 runs (100 atoms): 4,800 to 5,714 s each on 4 vCPUs (AMD EPYC).", "r²SCAN+rVV10 relaxation in VASP, 6 runs (100 atoms): 348 to 1,234 s each on 16 vCPUs (AMD EPYC, Intel Xeon).", "r²SCAN response to a field in VASP, with no result, 2 runs: 40 to 2,591 s each on 16 vCPUs (AMD EPYC, Intel Xeon).", "r²SCAN+rVV10 elastic constants in VASP, 5 runs (100 atoms): 607 to 1,319 s each on 16 vCPUs (AMD EPYC, Intel Xeon).", "HSE06 levels in VASP, 4 runs (100 atoms): 48 to 75 s each on 16 vCPUs (AMD EPYC, Intel Xeon).", "r²SCAN optical spectrum in VASP, 4 runs (100 atoms): 178 to 527 s each on 16 vCPUs (AMD EPYC, Intel Xeon).", "r²SCAN response to a field in VASP, 2 runs (100 atoms): 944 to 1,888 s each on 16 vCPUs (AMD EPYC).", "a step, with no result, 2 runs: 346 to 5,415 s each on 16 vCPUs (AMD EPYC).", "r²SCAN+rVV10 elastic constants in VASP, with no result: 329 s on 16 vCPUs (AMD EPYC)."]}